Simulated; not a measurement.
{"formula": "ScTaFeRu", "space_group": "P4mm", "property": "altermagnetism and spin splitting", "method": {"name": "r²SCAN", "program": "dft", "known_error": "Its classing of a given order agreed with a second analysis for all 137 antiferromagnets in our tests, so it is as sure as the calculated order and structure."}, "notes": ["The values leave out spin–orbit coupling.", "The remaining notes are on the crystal's structure and ground state.", "r²SCAN puts the magnetic metals Cr, Fe and Co too low in energy beside many of their compounds, so one that has been made can seem unstable, most of all where that element is among its competing phases.", "r²SCAN can give a metal moments that are too large, or that the real one lacks, and can choose the wrong order."], "caution": "The crystal's structure or ground state is in some doubt; see the notes after the results.", "values": {"is_altermagnet": false, "largest_spin_moment_within_a_sphere_μB": 1.1}, "structure": {"cell": {"a": 3.127, "c": 6.299}, "sites": [["Sc", "1a", 0, 0, 0], ["Ta", "1a", 0, 0, 0.4865], ["Fe", "1b", 0.5, 0.5, 0.2655], ["Ru", "1b", 0.5, 0.5, 0.732]], "relaxed_in": "r²SCAN", "starting_structure": "a calculated one from the Alexandria database"}, "ground_state": {"method": "r²SCAN", "program": "dft", "energy_above_hull_meV_per_atom": 58, "magnetic_order": "antiferromagnetic", "kind_of_order_is_decided_in_this_method": false}, "notes_on_the_results": {"notes": ["In the calculated order, spins are parallel out to 6.25 Å, and opposed in all of the Fe–Fe pairs at 6.30 Å and in none at 6.99 Å. The real crystal's pattern can be another.", "It isn't an altermagnet, since a translation takes one spin's atoms to the other's, which makes the two spins' bands the same at every k-point. None of the orders that were searched is one.", "The remaining notes are on the crystal's structure and ground state.", "The magnetic order is undecided, since the lowest states are too close to rank with confidence."]}}